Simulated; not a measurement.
{"formula": "CuMnOSe", "space_group": "P4/nmm", "property": "electric field gradients and quadrupole couplings", "method": {"name": "r²SCAN", "program": "dft", "known_error": "In our tests on 74 crystals, none a known magnet or with a U, 83 quadrupole couplings lay typically 10% from the measured ones, but small ones can be far off, and in four salts with nearly degenerate d orbitals Fe's Mössbauer splittings were mostly 1.6 to 3 times too large."}, "notes": ["The gradients are for atoms at rest. Vzz is the tensor's principal value of largest size. A coupling is the size of eQVzz/h, for the isotope's tabulated quadrupole moment Q (Stone, IAEA, INDC(NDS)-0833, 2021).", "The gradients are those of the magnetic state, whose order, uneven filling of the orbitals or slight distortion can give a site a gradient or an asymmetry that the structure's symmetry forbids. Where it makes a site's atoms differ, the largest is given. An NQR line leaves out the hyperfine field of that order, which would split it.", "The remaining notes are on the crystal's structure and ground state.", "r²SCAN can choose the wrong magnetic order, or give one to a crystal that really has none."], "caution": "The crystal's structure or ground state is in some doubt; see the notes after the results.", "structure": {"origin_choice": 2, "cell": {"a": 3.805, "c": 9.525}, "sites": [["Cu", "2c", 0.25, 0.25, 0.0268], ["Mn", "2c", 0.25, 0.25, 0.6172], ["O", "2a", 0.75, 0.25, 0], ["Se", "2c", 0.25, 0.25, 0.3435]], "relaxed_in": "r²SCAN", "starting_structure": "a calculated one from the Open Quantum Materials Database"}, "values": {"sites": {"Cu": {"Vzz_1e21_V_per_m2": -6.51, "asymmetry": 0.03, "Vzz_axis": "along c", "isotope": "63Cu", "quadrupole_coupling_size_MHz": 34.6, "highest_NQR_line_MHz": 17.3}, "Mn": {"Vzz_1e21_V_per_m2": 1.41, "asymmetry": 0.26, "isotope": "55Mn", "quadrupole_coupling_size_MHz": 11.2, "highest_NQR_line_MHz": 3.32}, "O": {"Vzz_1e21_V_per_m2": -9.38, "asymmetry": 0.02, "isotope": "17O", "quadrupole_coupling_size_MHz": 5.8, "highest_NQR_line_MHz": 1.74}, "Se": {"Vzz_1e21_V_per_m2": -1.91, "asymmetry": 0.22}}}, "ground_state": {"method": "r²SCAN", "program": "dft", "energy_above_hull_meV_per_atom": 424, "magnetic_order": "antiferromagnetic"}, "notes_on_the_results": {"notes": ["By Löwdin's projections, Cu's d orbitals hold 9.32 electrons, and dxy + dx²−y² − (dxz + dyz)/2 − dz² is −0.53, with z along the axis of Vzz. These counts move charge from anions to cations, so they compare only between sites with like neighbours, and to about 0.03 electron. A positive imbalance makes Vzz more positive, but uneven p orbitals, which aren't counted, often outweigh it.", "The remaining notes are on the crystal's structure and ground state.", "In its magnetic order, a distortion strains the crystal by up to 0.3%, which is averaged out in the structure that is given.", "Without a U, the gap in r²SCAN of a compound with moments on an open d shell can be several times too narrow."]}, "run_times": {"this_property": ["r²SCAN single point with electric field gradients (16 atoms, 336 k-points, spin-polarised): 39 s on 16 vCPUs (AMD EPYC).", "r²SCAN single point (16 atoms, 336 k-points, spin-polarised): 48 s on 16 vCPUs (AMD EPYC).", "Together these used 23 vCPU-minutes."]}}